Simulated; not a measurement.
{"material": "amorphous Sb₄₉Ge₁₉S₃₂", "nominal_atomic_percent": {"Ge": 19.0, "S": 32.0, "Sb": 49.0}, "how_its_cells_were_made": "A learned potential (a NEP) cooled 6 melts of about 100 atoms (starting temperature 1200 K) at 0.7 K/ps, under 0.3 GPa, and another, PET-MAD, annealed them. VASP, in r²SCAN+rVV10 without spin, then relaxed each glass's atoms and volume at 0 K. The melts were cooled under a load, which was chosen to bring six trial glasses near their measured densities. So fast a quench leaves more disorder than a real glass has, and the composition may really crystallise or unmix.", "cells": 6, "density": {"method": "The volume that VASP's r²SCAN+rVV10 gave after the learned potential's quench.", "known_error": "It was about 4% under the measured density in 32 chalcogenide glasses and films.", "g_per_cm3": 4.92}, "thermal_conductivity": {"method": "Calculated by the harmonic theory of Allen and Feldman, in r²SCAN+rVV10 without spin, by our plane-wave PAW DFT code. That relaxed each cell's atoms again at its volume, to 0.003 eV/Å, and found its force constants by perturbation theory, at 300 eV and Γ. They were interpolated to 4×4×4 wavevectors. The long-ranged forces of the Born charges are left out in every cell, and the levels there are smeared by 0.05 eV. A mode's diffusivity sums its couplings to the others by the heat flux, and we gave that sum's delta function a Gaussian's standard deviation of 0.43 to 0.45 meV, which is four spacings of the lower half of the modes. The modes have Bose–Einstein statistics, and the structure is frozen at every temperature. Anharmonicity, the long free paths of sound waves, any electrons' heat and a film's interfaces are left out.", "known_error": "It usually reads low, and it failed its check on changes. For about 35 chalcogenide glasses and films at room temperature, it gave a median of about 0.75 of the measured value, and 0.6 to 1.15 for eight in ten. Most bulk selenides read about 0.7, as did Ge₂Sb₂Te₅, the best-measured film, while one laboratory's films and two Te-rich glasses mostly read high. It followed the changes among bulk Ge–Ga–Se glasses, but among like tellurides it did worse than assuming none. Other temperatures are unchecked, and many such glasses soften or crystallise below 600 K.", "numerical_tests": "In tests on about ten chalcogenide cells, another k-point moved the value at 300 K by up to 4%, and the recommended 500 eV by about 1% at most. Leaving out the Born charges' forces lowered it by 2 to 6%. VASP's force constants, with our own sum, gave 7% more in one cell. Twice the atoms moved GeSe₂'s by −1 ± 3%.", "at_300_k_w_per_m_k": 0.162, "its_standard_error_over_the_cells": 0.003, "by_cell_at_300_k_w_per_m_k": {"1": 0.167, "2": 0.166, "3": 0.163, "4": 0.147, "5": 0.161, "6": 0.17}, "thermal_diffusivity_at_300_k_mm2_per_s": 0.118, "by_temperature_w_per_m_k": {"100 K": 0.146, "150 K": 0.155, "200 K": 0.159, "250 K": 0.161, "300 K": 0.162, "400 K": 0.163, "500 K": 0.164, "600 K": 0.164}, "notes_on_the_results": {"cautions": ["Cell 5: Its response to a field was very uneven, or off by over 10% by the program's estimate, so it was run again without the field."]}}, "minimum_thermal_conductivity": {"method": "Cahill and Pohl's formula, for comparison, with the speeds of sound from Voigt's averages of VASP's r²SCAN+rVV10 elastic constants. For those a learned potential proposed how the ions follow a strain.", "known_error": "It reads high. For about 35 chalcogenides, the value at 300 K was a median 1.3 times the measured one, and 1.1 to 2.1 for eight in ten. Such cells' Young's moduli average about 14% under the measured ones, so the speeds are probably a little low.", "longitudinal_and_transverse_speeds_km_per_s": [2.83, 1.59], "at_300_k_w_per_m_k": 0.35, "at_high_temperature_w_per_m_k": 0.36}, "thermodynamics": {"method": "Our harmonic sums over the same r²SCAN+rVV10 modes of our DFT code, at constant volume.", "known_error": "They weren't checked against measurements. They leave out anharmonicity, expansion, the glass transition and the configurational entropy.", "heat_capacity_j_per_g_k": {"100 K": 0.202, "150 K": 0.241, "200 K": 0.262, "250 K": 0.273, "300 K": 0.28, "400 K": 0.287, "500 K": 0.291, "600 K": 0.293}, "vibrational_entropy_at_300_k_j_per_k_and_mole_of_atoms": 39.4, "zero_point_energy_mev_per_atom": 28.7}, "vibrations": {"method": "Our sums over the same harmonic r²SCAN+rVV10 modes and Allen–Feldman diffusivities of our DFT code, with the cells pooled. A participation ratio is 1 where all atoms share a mode's energy equally.", "known_error": "They weren't checked against measurements. In four cells of various glasses, VASP's wavenumbers agreed within about 5 cm⁻¹ (root mean square). So small a cell describes the lowest band poorly, and overstates a localised mode's participation ratio.", "columns": ["per cent of the modes", "their mean diffusivity in mm²/s", "per cent of the conductivity at 300 K", "their mean participation ratio at Γ"], "by_wavenumber_per_cm": {"0 to 50": [13.3, 0.336, 40.4, 0.39], "50 to 100": [24.1, 0.176, 37.9, 0.42], "100 to 150": [20.8, 0.075, 13.8, 0.3], "150 to 200": [16.2, 0.038, 5.2, 0.19], "200 to 250": [5.9, 0.014, 0.7, 0.05], "250 to 300": [5.6, 0.017, 0.8, 0.06], "300 to 350": [7.4, 0.014, 0.8, 0.06], "350 to 400": [5.9, 0.012, 0.5, 0.07], "400 to 450": [0.8, 0.006, 0.0, 0.05]}}, "run_times": ["r²SCAN+rVV10 relaxation, perturbation theory and Allen–Feldman sums in our DFT code, 6 runs (98 to 102 atoms): 449 to 877 s each on 16 vCPUs (AMD EPYC).", "r²SCAN+rVV10 relaxation, perturbation theory with a field and Allen–Feldman sums in our DFT code (98 atoms): 786 s on 16 vCPUs (AMD EPYC)."]}